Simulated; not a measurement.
{"formula": "LaHfPt2Al", "space_group": "I-4m2", "property": "plasma frequency and Fermi velocity", "method": {"name": "r²SCAN", "program": "The DFT code and BoltzTraP2 26.3.1", "known_error": "In our tests on 28 metals, its plasma frequencies missed the measured ones by 13% in the median and were mostly too high, most of all in the magnets Fe and FeSn, at 1.7 and 2.6 times the measured."}, "notes": ["BoltzTraP2 interpolated the bands from 180 irreducible k-points. The sums over the Fermi surface are at 300 K, without spin–orbit coupling. The plasma frequency is Drude's, unscreened. All electrons are taken to have one mean free path λ, which isn't calculated. Correlations that make electrons heavier are left out."], "structure": {"cell": {"a": 4.252, "c": 11.783}, "sites": [["La", "2a", 0, 0, 0], ["Hf", "2c", 0, 0.5, 0.25], ["Pt", "4e", 0, 0, 0.3849], ["Al", "2d", 0, 0.5, 0.75]], "relaxed_in": "r²SCAN", "starting_structure": "a calculated one from the Alexandria database"}, "values": {"plasma_frequency_eV": 3.39, "rms_fermi_velocity_1e5_m_per_s": 3.63, "resistivity_times_mean_free_path_1e-16_ohm_m2": 16.8, "lowest_plasma_frequency_eV": 1.88, "highest_plasma_frequency_eV": 3.93, "resistivity_times_mean_free_path_along_best_axis_1e-16_ohm_m2": 12.6, "resistivity_times_mean_free_path_along_worst_axis_1e-16_ohm_m2": 48.7}, "ground_state": {"method": "r²SCAN", "program": "dft", "energy_above_hull_meV_per_atom": 59, "magnetic_order": "none"}, "notes_on_the_results": {"notes": ["The plasma frequency is 3.93 eV in the ab plane and 1.88 along c, with a root mean square of 3.39. On their own k-mesh, these sums have 0.71 states per eV and atom at the Fermi level.", "The resistivity times λ is 12.6 × 10⁻¹⁶ Ω m² in the ab plane and 48.7 along c, with a harmonic mean of 16.8."]}, "run_times": {"this_property": ["r²SCAN single point with band energies, 3 runs (5 atoms, 400 k-points): from 16 s (bands at 87 k-points) to 30 s (bands at 320 k-points) on 4 vCPUs (AMD EPYC), summing to 62 s.", "BoltzTraP2, band interpolation and Boltzmann transport, 2 runs (5 atoms, 5 bands): 5 s (180 irreducible k-points) and 6 s (87 irreducible k-points) on 4 vCPUs (AMD EPYC).", "Together these used 4.9 vCPU-minutes."]}}